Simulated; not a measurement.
{"formula": "AgCuIn2Te2Se2", "space_group": "C2", "property": "second-order optical susceptibility", "method": {"name": "r²SCAN perturbation theory to third order, for the electrons at low frequency with the ions held, on the structure from r²SCAN+rVV10", "program": "The DFT code, with our own scripts for the figures over directions", "known_error": "The error of these figures isn't known, since our tests against measurement counted no such run."}, "notes": ["The response has local fields but no excitons, and keeps r²SCAN's own gap, which is about 0.3 eV on its k-mesh, though a mesh can miss the band edges.", "Copper's filled 3d levels lie too high in r²SCAN, which often makes the gap far too narrow, so the electrons' response may be several times too large.", "If spin–orbit coupling, which this response leaves out, makes the real gap narrower than r²SCAN's is without it, the electrons' response is probably larger, and if it closes or inverts the gap these values don't hold.", "The remaining notes are on the crystal's structure and ground state.", "The ground state's two gaps alone don't show whether spin–orbit coupling has inverted the bands.", "r²SCAN+rVV10 puts Cu's and Ag's filled d levels too high, so such a compound's gap is typically 0.6 to 1.1 eV too narrow, and can close.", "With spin–orbit coupling a gap in r²SCAN+rVV10 is usually too narrow, unless the bands are inverted, so it needn't be nearer the real one than the gap without."], "caution": "Some of these results are doubtful; see the notes after them.", "structure": {"cell": {"a": 8.601, "b": 12.203, "c": 6.131, "beta": 134.63}, "sites": [["Ag", "2a", 0, 0, 0], ["Cu", "2b", 0, 0.2774, 0.5], ["In", "2a", 0, 0.5085, 0], ["In", "2b", 0, 0.7693, 0.5], ["Te", "4c", 0.2244, 0.1469, 0.961], ["Se", "4c", 0.2337, 0.384, 0.4908]], "relaxed_in": "r²SCAN+rVV10", "starting_structure": "a calculated one from the Materials Project"}, "values": {"powder_d_pm_per_V": null, "largest_d_with_pump_and_harmonic_polarised_alike_pm_per_V": null}, "ground_state": {"method": "r²SCAN+rVV10", "program": "dft", "energy_above_hull_meV_per_atom": 26, "magnetic_order": "none"}, "notes_on_the_results": {"notes": ["This run failed a check, so its figures are only in these notes, as calculated, and aren't given as values. In r²SCAN+rVV10 the gap is only 0.23 eV, under our limit of 0.3 eV, below which a response of third order may be far off. In r²SCAN+rVV10 the least direct gap is only 0.23 eV, under our limit of 0.7 eV, below which a response of third order depends strongly on the gap, and may not be converged.", "d = χ⁽²⁾/2 in pm/V, with x along a, y along b and z normal to both: d₂₃ = −245, d₁₆ = +114, d₁₄ = +55.4, d₂₂ = −7.82, and symmetry gives the rest.", "Kurtz and Perry's root mean square over orientations, as for a powder, is 172 pm/V. With the pump and its harmonic polarised alike, d reaches 294 pm/V, at θ = 36° from z and φ = 102° from x.", "The electrons' refractive index at low frequency is 3.308 for light polarised along b; 3.315 at θ = 50° from z and φ = 180° from x; 3.371 at θ = 40° from z and φ = 0° from x (x lies along a, and z is normal to a and b). Miller's ratio, the powder's d over the cube of the mean susceptibility of 10.1, is 0.167 pm/V. The run bounds its own numerical error at 0.20 pm/V in an entry of d."]}, "run_times": {"this_property": ["r²SCAN DFPT Raman tensors and χ⁽²⁾ with their ground state (8 atoms, 4×4×4 k-mesh, 972-point k-mesh for the density and further k-points of its own for the field's response): 38 min on 16 vCPUs (AMD EPYC)."]}}